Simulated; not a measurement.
{"series": "Added H atoms in amorphous In–W oxide (In:W = 5:1)", "what_changes": "the site", "about": "These values are gathered from the members' own records, and the series may have further members that aren't given here. A pair of members is compared in the methods that have both. The methods disagree on it if two put it in opposite orders, each by more than any stated margin, and it's otherwise too close to tell if one is within that margin. Signs are counted likewise. A percentage is null where the mean size is within the margin. Agreement between methods doesn't show that they're right.", "quantities": [{"quantity": "the level (+1/−1) from the conduction edge, in eV", "methods_and_checks": ["Plane-wave PAW DFT, in periodic amorphous cells of 52 to 72 metal atoms that a learned potential quenched and r²SCAN relaxed. r²SCAN found the structures, and the hybrids are single points there. DD-PBE0 has 1/ε∞ of exact exchange, and HISS is a double range-separated hybrid. \"HSE06, relaxed\" is no single point, but has each structure converged again in HSE06. At each charge DFT relaxed starting structures about the site, and for a full shell that stayed there a learned potential proposed more. The lowest form at the site was taken, which needn't be the lowest in the cell. Where hops were searched, it then settled, step by step, into any lower minimum that it reaches with its electrons kept, either over less than 0.2 eV or, if that minimum is no hop away, by a way no higher than its lowest hop. Values are for the settled form unless they say otherwise. No search was made for single electrons on one or two W ions, which r²SCAN may not hold. H was searched throughout one sphere, of radius 3.5 Å about an O, so its forms lie at different places. At +1 it's a hydroxyl. At −1 it was searched as H⁻ on metal, and separately as a hydroxyl beside two electrons that metals trap within 4.2 Å of the H, and a level takes the lower of those in each method unless it says otherwise. That second search mostly began by drawing two metals together as the O between them made way, or by making room for a lone pair on any Sn, Sb or Ge. It had no learned potential, hops or settling, so how fast its form arises is unknown, and charge 0 wasn't started from it. A formation energy has the Fermi level at the conduction edge, counts O from ½O₂ and H from ½H₂ at rest, and has Kumagai and Oba's correction for a charge's images. A level (q/q′) is the Fermi level at which those charges tie. Levels are counted from the same method's conduction edge in the perfect cell, with its atoms at rest, so a negative one is in the gap and a positive one in the band. A site that has no such form, as one that traps nothing, has no value. A random sample of defects was repeated, across some tens of amorphous oxides of In or Sn with various other cations. From each method's conduction edge, 136 levels lay on average 0.53 eV higher in r²SCAN than in the RPA with G₀W₀'s edge, and 0.38 higher in HSE06 (20 and 14% of G₀W₀'s gap). DD-PBE0's and HISS's differed from the RPA's by 2 and 4% of it (root mean squares), though their gaps are 19 and 23% wider. None of those was a one-electron level, or that of a hydroxyl's own search. Shallow forms may ionise in a larger cell. Nothing that this method gives for defects in this film has been checked against measurements. Against six measured amorphous oxides with Sn or Mg, HSE06's gaps were on average 31% too narrow, and HISS's and DD-PBE0's 12 and 15% off (root mean squares). What follows is of the same method in oxides of In, Ga and Zn alone. We found no measured thermodynamic level or formation energy of this defect in an amorphous film, so those and their trends with composition are unchecked. r²SCAN and HSE06 make H a shallow donor in crystalline ZnO, In₂O₃ and β-Ga₂O₃, as H or muonium is observed to be, while DD-PBE0 and HISS put its (+1/−1) level 0.3 eV under β-Ga₂O₃'s conduction edge. In dense amorphous InGaZnO₄ each method makes the lowest H⁺ stabler than the lowest H⁻ up to the conduction edge, in all eight cells, and in HSE06 no neutral atom was stable at any of 58 sites, as measured carriers and muons imply. A hydroxyl beside two trapped electrons, which was searched after that check, is stabler than the cell's lowest H⁺ at the edge in one of them in DD-PBE0 and HISS, and in none in r²SCAN or HSE06. With no bar set, H⁻'s filled level there (at the 50 or so sites where it stood out from the valence band) was on average 27% shallower in HSE06 than a measured state that grows with H but may be OH's, and 3 to 6% deeper in HISS and DD-PBE0. Five of hydrogen's harmonic wavenumbers in crystalline ZnO and In₂O₃ were 5.3% from measured ones in r²SCAN (root mean square, with the stretches' anharmonicity taken out), which just misses our bar of 5%. HSE06's gap of amorphous InGaZnO₄ is 21% under measured ones, and DD-PBE0's and HISS's are 8 to 9% over."], "members": [{"member": "cell 1, site 114", "r²SCAN": 0.4, "HSE06": 0.21, "DD-PBE0": -0.14, "HISS": -0.1, "HSE06, relaxed": 0.16}, {"member": "cell 1, site 85", "r²SCAN": 0.5, "HSE06": 0.27, "DD-PBE0": -0.07, "HISS": -0.06}, {"member": "cell 1, site 89", "r²SCAN": 0.3, "HSE06": 0.13, "DD-PBE0": -0.21, "HISS": -0.15, "HSE06, relaxed": 0.09}, {"member": "cell 2, site 117", "r²SCAN": 0.58, "HSE06": 0.47, "DD-PBE0": 0.12, "HISS": 0.26, "HSE06, relaxed": 0.39}, {"member": "cell 2, site 163", "r²SCAN": 0.47, "HSE06": 0.28, "DD-PBE0": -0.07, "HISS": -0.03}, {"member": "cell 2, site 68", "r²SCAN": 0.42, "DD-PBE0": -0.11, "HISS": -0.02, "HSE06, relaxed": 0.21}, {"member": "cell 3, site 143", "r²SCAN": 0.54, "HSE06": 0.35, "DD-PBE0": 0.0, "HISS": 0.1, "HSE06, relaxed": 0.31}, {"member": "cell 3, site 161", "r²SCAN": 0.1, "HSE06": -0.09, "DD-PBE0": -0.44, "HISS": -0.38, "HSE06, relaxed": -0.11}, {"member": "cell 3, site 64", "r²SCAN": 0.54, "HSE06": 0.41, "DD-PBE0": 0.06, "HISS": 0.22, "HSE06, relaxed": 0.38}, {"member": "cell 4, site 111", "r²SCAN": 0.39, "HSE06": 0.23, "DD-PBE0": -0.12, "HISS": -0.05, "HSE06, relaxed": 0.19}, {"member": "cell 4, site 127", "r²SCAN": 0.53, "HSE06": 0.31, "DD-PBE0": -0.05, "HISS": -0.02, "HSE06, relaxed": 0.26}, {"member": "cell 4, site 128", "r²SCAN": 0.5, "HSE06": 0.31, "DD-PBE0": -0.03, "HISS": 0.05, "HSE06, relaxed": 0.26}, {"member": "cell 5, site 138", "HSE06": 0.49, "DD-PBE0": 0.15, "HISS": 0.28, "HSE06, relaxed": 0.45}, {"member": "cell 5, site 60", "r²SCAN": 0.69, "HSE06": 0.6, "HISS": 0.4, "HSE06, relaxed": 0.56}, {"member": "cell 5, site 77", "note": "Its defect led to a lower form of the cell.", "r²SCAN": 0.6, "HSE06": 0.42, "DD-PBE0": 0.07, "HISS": 0.17, "HSE06, relaxed": 0.39}, {"member": "cell 6, site 117", "r²SCAN": 0.57, "HSE06": 0.49, "DD-PBE0": 0.15, "HISS": 0.28, "HSE06, relaxed": 0.44}, {"member": "cell 6, site 156", "r²SCAN": 0.61, "HSE06": 0.58, "HISS": 0.44, "HSE06, relaxed": 0.54}, {"member": "cell 6, site 91", "note": "Its trapped form is shallow in r²SCAN.", "r²SCAN": 0.49, "HSE06": 0.33, "DD-PBE0": -0.01, "HISS": 0.12, "HSE06, relaxed": 0.28}]}, {"quantity": "the level (+1/−1) from the conduction edge once each charge has made the most downhill of its lowest few hops, if any, in eV", "methods_and_checks": ["Plane-wave PAW DFT, in periodic amorphous cells of 52 to 72 metal atoms that a learned potential quenched and r²SCAN relaxed. r²SCAN found the structures, and the hybrids are single points there. DD-PBE0 has 1/ε∞ of exact exchange, and HISS is a double range-separated hybrid. \"HSE06, relaxed\" is no single point, but has each structure converged again in HSE06. At each charge DFT relaxed starting structures about the site, and for a full shell that stayed there a learned potential proposed more. The lowest form at the site was taken, which needn't be the lowest in the cell. Where hops were searched, it then settled, step by step, into any lower minimum that it reaches with its electrons kept, either over less than 0.2 eV or, if that minimum is no hop away, by a way no higher than its lowest hop. Values are for the settled form unless they say otherwise. No search was made for single electrons on one or two W ions, which r²SCAN may not hold. H was searched throughout one sphere, of radius 3.5 Å about an O, so its forms lie at different places. At +1 it's a hydroxyl. At −1 it was searched as H⁻ on metal, and separately as a hydroxyl beside two electrons that metals trap within 4.2 Å of the H, and a level takes the lower of those in each method unless it says otherwise. That second search mostly began by drawing two metals together as the O between them made way, or by making room for a lone pair on any Sn, Sb or Ge. It had no learned potential, hops or settling, so how fast its form arises is unknown, and charge 0 wasn't started from it. A formation energy has the Fermi level at the conduction edge, counts O from ½O₂ and H from ½H₂ at rest, and has Kumagai and Oba's correction for a charge's images. A level (q/q′) is the Fermi level at which those charges tie. Levels are counted from the same method's conduction edge in the perfect cell, with its atoms at rest, so a negative one is in the gap and a positive one in the band. A site that has no such form, as one that traps nothing, has no value. A random sample of defects was repeated, across some tens of amorphous oxides of In or Sn with various other cations. From each method's conduction edge, 136 levels lay on average 0.53 eV higher in r²SCAN than in the RPA with G₀W₀'s edge, and 0.38 higher in HSE06 (20 and 14% of G₀W₀'s gap). DD-PBE0's and HISS's differed from the RPA's by 2 and 4% of it (root mean squares), though their gaps are 19 and 23% wider. None of those was a one-electron level, or that of a hydroxyl's own search. Shallow forms may ionise in a larger cell. Nothing that this method gives for defects in this film has been checked against measurements. Against six measured amorphous oxides with Sn or Mg, HSE06's gaps were on average 31% too narrow, and HISS's and DD-PBE0's 12 and 15% off (root mean squares). What follows is of the same method in oxides of In, Ga and Zn alone. We found no measured thermodynamic level or formation energy of this defect in an amorphous film, so those and their trends with composition are unchecked. r²SCAN and HSE06 make H a shallow donor in crystalline ZnO, In₂O₃ and β-Ga₂O₃, as H or muonium is observed to be, while DD-PBE0 and HISS put its (+1/−1) level 0.3 eV under β-Ga₂O₃'s conduction edge. In dense amorphous InGaZnO₄ each method makes the lowest H⁺ stabler than the lowest H⁻ up to the conduction edge, in all eight cells, and in HSE06 no neutral atom was stable at any of 58 sites, as measured carriers and muons imply. A hydroxyl beside two trapped electrons, which was searched after that check, is stabler than the cell's lowest H⁺ at the edge in one of them in DD-PBE0 and HISS, and in none in r²SCAN or HSE06. With no bar set, H⁻'s filled level there (at the 50 or so sites where it stood out from the valence band) was on average 27% shallower in HSE06 than a measured state that grows with H but may be OH's, and 3 to 6% deeper in HISS and DD-PBE0. Five of hydrogen's harmonic wavenumbers in crystalline ZnO and In₂O₃ were 5.3% from measured ones in r²SCAN (root mean square, with the stretches' anharmonicity taken out), which just misses our bar of 5%. HSE06's gap of amorphous InGaZnO₄ is 21% under measured ones, and DD-PBE0's and HISS's are 8 to 9% over."], "members": [{"member": "cell 1, site 114", "r²SCAN": 0.4, "HSE06": 0.21, "DD-PBE0": -0.14, "HISS": -0.1, "HSE06, relaxed": 0.16}, {"member": "cell 1, site 85", "r²SCAN": 0.5, "HSE06": 0.27, "DD-PBE0": -0.07, "HISS": -0.06}, {"member": "cell 1, site 89", "r²SCAN": 0.3, "HSE06": 0.13, "DD-PBE0": -0.21, "HISS": -0.15, "HSE06, relaxed": 0.09}, {"member": "cell 2, site 117", "r²SCAN": 0.58, "HSE06": 0.47, "DD-PBE0": 0.12, "HISS": 0.26, "HSE06, relaxed": 0.39}, {"member": "cell 2, site 163", "r²SCAN": 0.52, "HSE06": 0.29, "DD-PBE0": -0.07, "HISS": -0.08, "HSE06, relaxed": 0.26}, {"member": "cell 2, site 68", "r²SCAN": 0.42, "DD-PBE0": -0.11, "HISS": -0.02, "HSE06, relaxed": 0.21}, {"member": "cell 3, site 143", "r²SCAN": 0.54, "HSE06": 0.35, "DD-PBE0": 0.0, "HISS": 0.1, "HSE06, relaxed": 0.31}, {"member": "cell 3, site 161", "r²SCAN": 0.1, "HSE06": -0.09, "DD-PBE0": -0.44, "HISS": -0.38, "HSE06, relaxed": -0.11}, {"member": "cell 3, site 64", "r²SCAN": 0.54, "HSE06": 0.41, "DD-PBE0": 0.06, "HISS": 0.22, "HSE06, relaxed": 0.38}, {"member": "cell 4, site 111", "r²SCAN": 0.53, "HSE06": 0.39, "DD-PBE0": 0.04, "HISS": 0.14}, {"member": "cell 4, site 127", "r²SCAN": 0.53, "HSE06": 0.31, "DD-PBE0": -0.05, "HISS": -0.02, "HSE06, relaxed": 0.26}, {"member": "cell 4, site 128", "r²SCAN": 0.5, "HSE06": 0.31, "DD-PBE0": -0.03, "HISS": 0.05, "HSE06, relaxed": 0.26}, {"member": "cell 5, site 138", "r²SCAN": 0.58, "HSE06": 0.37, "DD-PBE0": 0.03, "HISS": 0.11, "HSE06, relaxed": 0.34}, {"member": "cell 5, site 60", "r²SCAN": 0.69, "HSE06": 0.6, "HISS": 0.4, "HSE06, relaxed": 0.56}, {"member": "cell 5, site 77", "note": "Its defect led to a lower form of the cell.", "r²SCAN": 0.6, "HSE06": 0.42, "DD-PBE0": 0.07, "HISS": 0.17, "HSE06, relaxed": 0.39}, {"member": "cell 6, site 117", "r²SCAN": 0.57, "HSE06": 0.49, "DD-PBE0": 0.15, "HISS": 0.28, "HSE06, relaxed": 0.44}, {"member": "cell 6, site 156", "r²SCAN": 0.61, "HSE06": 0.58, "HISS": 0.44, "HSE06, relaxed": 0.54}, {"member": "cell 6, site 91", "note": "Its trapped form is shallow in r²SCAN.", "r²SCAN": 0.38, "HSE06": 0.21, "DD-PBE0": -0.13, "HISS": -0.03, "HSE06, relaxed": 0.16}]}, {"quantity": "the formation energy at charge +1, in eV", "methods_and_checks": ["Plane-wave PAW DFT, in periodic amorphous cells of 52 to 72 metal atoms that a learned potential quenched and r²SCAN relaxed. r²SCAN found the structures, and the hybrids are single points there. DD-PBE0 has 1/ε∞ of exact exchange, and HISS is a double range-separated hybrid. \"HSE06, relaxed\" is no single point, but has each structure converged again in HSE06. At each charge DFT relaxed starting structures about the site, and for a full shell that stayed there a learned potential proposed more. The lowest form at the site was taken, which needn't be the lowest in the cell. Where hops were searched, it then settled, step by step, into any lower minimum that it reaches with its electrons kept, either over less than 0.2 eV or, if that minimum is no hop away, by a way no higher than its lowest hop. Values are for the settled form unless they say otherwise. No search was made for single electrons on one or two W ions, which r²SCAN may not hold. H was searched throughout one sphere, of radius 3.5 Å about an O, so its forms lie at different places. At +1 it's a hydroxyl. At −1 it was searched as H⁻ on metal, and separately as a hydroxyl beside two electrons that metals trap within 4.2 Å of the H, and a level takes the lower of those in each method unless it says otherwise. That second search mostly began by drawing two metals together as the O between them made way, or by making room for a lone pair on any Sn, Sb or Ge. It had no learned potential, hops or settling, so how fast its form arises is unknown, and charge 0 wasn't started from it. A formation energy has the Fermi level at the conduction edge, counts O from ½O₂ and H from ½H₂ at rest, and has Kumagai and Oba's correction for a charge's images. A level (q/q′) is the Fermi level at which those charges tie. Levels are counted from the same method's conduction edge in the perfect cell, with its atoms at rest, so a negative one is in the gap and a positive one in the band. A site that has no such form, as one that traps nothing, has no value. A random sample of defects was repeated, across some tens of amorphous oxides of In or Sn with various other cations. From each method's conduction edge, 136 levels lay on average 0.53 eV higher in r²SCAN than in the RPA with G₀W₀'s edge, and 0.38 higher in HSE06 (20 and 14% of G₀W₀'s gap). DD-PBE0's and HISS's differed from the RPA's by 2 and 4% of it (root mean squares), though their gaps are 19 and 23% wider. None of those was a one-electron level, or that of a hydroxyl's own search. Shallow forms may ionise in a larger cell. Nothing that this method gives for defects in this film has been checked against measurements. Against six measured amorphous oxides with Sn or Mg, HSE06's gaps were on average 31% too narrow, and HISS's and DD-PBE0's 12 and 15% off (root mean squares). What follows is of the same method in oxides of In, Ga and Zn alone. We found no measured thermodynamic level or formation energy of this defect in an amorphous film, so those and their trends with composition are unchecked. r²SCAN and HSE06 make H a shallow donor in crystalline ZnO, In₂O₃ and β-Ga₂O₃, as H or muonium is observed to be, while DD-PBE0 and HISS put its (+1/−1) level 0.3 eV under β-Ga₂O₃'s conduction edge. In dense amorphous InGaZnO₄ each method makes the lowest H⁺ stabler than the lowest H⁻ up to the conduction edge, in all eight cells, and in HSE06 no neutral atom was stable at any of 58 sites, as measured carriers and muons imply. A hydroxyl beside two trapped electrons, which was searched after that check, is stabler than the cell's lowest H⁺ at the edge in one of them in DD-PBE0 and HISS, and in none in r²SCAN or HSE06. With no bar set, H⁻'s filled level there (at the 50 or so sites where it stood out from the valence band) was on average 27% shallower in HSE06 than a measured state that grows with H but may be OH's, and 3 to 6% deeper in HISS and DD-PBE0. Five of hydrogen's harmonic wavenumbers in crystalline ZnO and In₂O₃ were 5.3% from measured ones in r²SCAN (root mean square, with the stretches' anharmonicity taken out), which just misses our bar of 5%. HSE06's gap of amorphous InGaZnO₄ is 21% under measured ones, and DD-PBE0's and HISS's are 8 to 9% over."], "members": [{"member": "cell 1, site 114", "note": "Its own metals are In3.", "r²SCAN": -0.23, "HSE06": 0.05, "DD-PBE0": 0.4, "HISS": 0.48, "HSE06, relaxed": 0.08}, {"member": "cell 1, site 85", "note": "Its own metals are In3.", "r²SCAN": -0.95, "HSE06": -0.8, "DD-PBE0": -0.45, "HISS": -0.51, "HSE06, relaxed": -0.77}, {"member": "cell 1, site 89", "note": "Its own metals are In3.", "r²SCAN": -0.84, "HSE06": -0.69, "DD-PBE0": -0.35, "HISS": -0.41, "HSE06, relaxed": -0.65}, {"member": "cell 2, site 117", "note": "Its own metals are In3.", "r²SCAN": -0.92, "HSE06": -0.76, "DD-PBE0": -0.41, "HISS": -0.45, "HSE06, relaxed": -0.71}, {"member": "cell 2, site 163", "note": "Its own metals are In2.", "r²SCAN": -0.48, "HSE06": -0.49, "DD-PBE0": -0.14, "HISS": -0.34, "HSE06, relaxed": -0.45}, {"member": "cell 2, site 68", "note": "Its own metals are In3.", "r²SCAN": -0.48, "HSE06": -0.31, "DD-PBE0": 0.04, "HISS": 0.01, "HSE06, relaxed": -0.28}, {"member": "cell 3, site 143", "note": "Its own metals are In3.", "r²SCAN": -0.79, "HSE06": -0.65, "DD-PBE0": -0.3, "HISS": -0.37, "HSE06, relaxed": -0.6}, {"member": "cell 3, site 161", "note": "Its own metals are In3.", "r²SCAN": -0.65, "HSE06": -0.43, "DD-PBE0": -0.08, "HISS": -0.07, "HSE06, relaxed": -0.4}, {"member": "cell 3, site 64", "note": "Its own metals are In2W.", "r²SCAN": -0.81, "HSE06": -0.6, "DD-PBE0": -0.26, "HISS": -0.31, "HSE06, relaxed": -0.55}, {"member": "cell 4, site 111", "note": "Its own metals are In2W.", "r²SCAN": -0.41, "HSE06": -0.3, "DD-PBE0": 0.04, "HISS": -0.01, "HSE06, relaxed": -0.26}, {"member": "cell 4, site 127", "note": "Its own metals are In2W.", "r²SCAN": -0.91, "HSE06": -0.76, "DD-PBE0": -0.41, "HISS": -0.4, "HSE06, relaxed": -0.71}, {"member": "cell 4, site 128", "note": "Its own metals are In2.", "r²SCAN": -0.8, "HSE06": -0.72, "DD-PBE0": -0.38, "HISS": -0.52, "HSE06, relaxed": -0.65}, {"member": "cell 5, site 138", "note": "Its own metals are In3.", "r²SCAN": -0.83, "HSE06": -0.68, "DD-PBE0": -0.34, "HISS": -0.41, "HSE06, relaxed": -0.65}, {"member": "cell 5, site 60", "note": "Its own metals are In3.", "r²SCAN": -0.82, "HSE06": -0.72, "DD-PBE0": -0.37, "HISS": -0.44, "HSE06, relaxed": -0.69}, {"member": "cell 5, site 77", "note": "Its own metals are In2W. Its defect led to a lower form of the cell.", "r²SCAN": -0.64, "HSE06": -0.51, "DD-PBE0": -0.16, "HISS": -0.21, "HSE06, relaxed": -0.47}, {"member": "cell 6, site 117", "note": "Its own metals are In3.", "r²SCAN": -0.72, "DD-PBE0": -0.29, "HISS": -0.39, "HSE06, relaxed": -0.59}, {"member": "cell 6, site 156", "note": "Its own metals are In3.", "r²SCAN": -1.12, "HSE06": -1.05, "DD-PBE0": -0.71, "HISS": -0.85, "HSE06, relaxed": -1.0}, {"member": "cell 6, site 91", "note": "Its own metals are In3.", "r²SCAN": -0.79, "HSE06": -0.57, "DD-PBE0": -0.23, "HSE06, relaxed": -0.54}]}, {"quantity": "the formation energy at charge −1, in eV", "methods_and_checks": ["Plane-wave PAW DFT, in periodic amorphous cells of 52 to 72 metal atoms that a learned potential quenched and r²SCAN relaxed. r²SCAN found the structures, and the hybrids are single points there. DD-PBE0 has 1/ε∞ of exact exchange, and HISS is a double range-separated hybrid. \"HSE06, relaxed\" is no single point, but has each structure converged again in HSE06. At each charge DFT relaxed starting structures about the site, and for a full shell that stayed there a learned potential proposed more. The lowest form at the site was taken, which needn't be the lowest in the cell. Where hops were searched, it then settled, step by step, into any lower minimum that it reaches with its electrons kept, either over less than 0.2 eV or, if that minimum is no hop away, by a way no higher than its lowest hop. Values are for the settled form unless they say otherwise. No search was made for single electrons on one or two W ions, which r²SCAN may not hold. H was searched throughout one sphere, of radius 3.5 Å about an O, so its forms lie at different places. At +1 it's a hydroxyl. At −1 it was searched as H⁻ on metal, and separately as a hydroxyl beside two electrons that metals trap within 4.2 Å of the H, and a level takes the lower of those in each method unless it says otherwise. That second search mostly began by drawing two metals together as the O between them made way, or by making room for a lone pair on any Sn, Sb or Ge. It had no learned potential, hops or settling, so how fast its form arises is unknown, and charge 0 wasn't started from it. A formation energy has the Fermi level at the conduction edge, counts O from ½O₂ and H from ½H₂ at rest, and has Kumagai and Oba's correction for a charge's images. A level (q/q′) is the Fermi level at which those charges tie. Levels are counted from the same method's conduction edge in the perfect cell, with its atoms at rest, so a negative one is in the gap and a positive one in the band. A site that has no such form, as one that traps nothing, has no value. A random sample of defects was repeated, across some tens of amorphous oxides of In or Sn with various other cations. From each method's conduction edge, 136 levels lay on average 0.53 eV higher in r²SCAN than in the RPA with G₀W₀'s edge, and 0.38 higher in HSE06 (20 and 14% of G₀W₀'s gap). DD-PBE0's and HISS's differed from the RPA's by 2 and 4% of it (root mean squares), though their gaps are 19 and 23% wider. None of those was a one-electron level, or that of a hydroxyl's own search. Shallow forms may ionise in a larger cell. Nothing that this method gives for defects in this film has been checked against measurements. Against six measured amorphous oxides with Sn or Mg, HSE06's gaps were on average 31% too narrow, and HISS's and DD-PBE0's 12 and 15% off (root mean squares). What follows is of the same method in oxides of In, Ga and Zn alone. We found no measured thermodynamic level or formation energy of this defect in an amorphous film, so those and their trends with composition are unchecked. r²SCAN and HSE06 make H a shallow donor in crystalline ZnO, In₂O₃ and β-Ga₂O₃, as H or muonium is observed to be, while DD-PBE0 and HISS put its (+1/−1) level 0.3 eV under β-Ga₂O₃'s conduction edge. In dense amorphous InGaZnO₄ each method makes the lowest H⁺ stabler than the lowest H⁻ up to the conduction edge, in all eight cells, and in HSE06 no neutral atom was stable at any of 58 sites, as measured carriers and muons imply. A hydroxyl beside two trapped electrons, which was searched after that check, is stabler than the cell's lowest H⁺ at the edge in one of them in DD-PBE0 and HISS, and in none in r²SCAN or HSE06. With no bar set, H⁻'s filled level there (at the 50 or so sites where it stood out from the valence band) was on average 27% shallower in HSE06 than a measured state that grows with H but may be OH's, and 3 to 6% deeper in HISS and DD-PBE0. Five of hydrogen's harmonic wavenumbers in crystalline ZnO and In₂O₃ were 5.3% from measured ones in r²SCAN (root mean square, with the stretches' anharmonicity taken out), which just misses our bar of 5%. HSE06's gap of amorphous InGaZnO₄ is 21% under measured ones, and DD-PBE0's and HISS's are 8 to 9% over."], "members": [{"member": "cell 1, site 114", "r²SCAN": 0.58, "HSE06": 0.46, "DD-PBE0": 0.13, "HISS": 0.28, "HSE06, relaxed": 0.41}, {"member": "cell 1, site 85", "r²SCAN": 0.05, "DD-PBE0": -0.6}, {"member": "cell 1, site 89", "r²SCAN": -0.23, "HSE06": -0.43, "DD-PBE0": -0.77, "HISS": -0.71, "HSE06, relaxed": -0.47}, {"member": "cell 2, site 117", "HSE06": 0.18, "DD-PBE0": -0.16, "HISS": 0.07, "HSE06, relaxed": 0.06}, {"member": "cell 2, site 163", "r²SCAN": 0.46, "HSE06": 0.07, "DD-PBE0": -0.29, "HISS": -0.4, "HSE06, relaxed": 0.05}, {"member": "cell 2, site 68", "r²SCAN": 0.36, "HSE06": 0.18, "DD-PBE0": -0.17, "HISS": -0.02, "HSE06, relaxed": 0.13}, {"member": "cell 3, site 143", "r²SCAN": 0.29, "HSE06": 0.05, "DD-PBE0": -0.29, "HISS": -0.18, "HSE06, relaxed": 0.01}, {"member": "cell 3, site 161", "r²SCAN": -0.44, "HSE06": -0.61, "DD-PBE0": -0.95, "HISS": -0.84, "HSE06, relaxed": -0.62}, {"member": "cell 3, site 64", "r²SCAN": 0.27, "HSE06": 0.22, "DD-PBE0": -0.14, "HISS": 0.14, "HSE06, relaxed": 0.22}, {"member": "cell 4, site 111", "r²SCAN": 0.37, "HSE06": 0.15, "DD-PBE0": -0.2, "HISS": -0.11, "HSE06, relaxed": 0.12}, {"member": "cell 4, site 127", "r²SCAN": 0.14, "HSE06": -0.14, "DD-PBE0": -0.5, "HISS": -0.44, "HSE06, relaxed": -0.19}, {"member": "cell 4, site 128", "r²SCAN": 0.2, "HSE06": -0.11, "DD-PBE0": -0.45, "HISS": -0.42, "HSE06, relaxed": -0.13}, {"member": "cell 5, site 138", "r²SCAN": 0.43, "HSE06": 0.3, "DD-PBE0": -0.05, "HISS": 0.15}, {"member": "cell 5, site 60", "r²SCAN": 0.55, "HSE06": 0.47, "DD-PBE0": 0.13, "HISS": 0.36, "HSE06, relaxed": 0.44}, {"member": "cell 5, site 77", "note": "Its defect led to a lower form of the cell.", "r²SCAN": 0.56, "HSE06": 0.33, "DD-PBE0": -0.02, "HISS": 0.13, "HSE06, relaxed": 0.31}, {"member": "cell 6, site 117", "r²SCAN": 0.41, "HSE06": 0.34, "DD-PBE0": 0.01, "HISS": 0.17, "HSE06, relaxed": 0.3}, {"member": "cell 6, site 156", "r²SCAN": 0.1, "HSE06": 0.11, "HISS": 0.03, "HSE06, relaxed": 0.07}, {"member": "cell 6, site 91", "note": "Its trapped form is shallow in r²SCAN.", "r²SCAN": 0.19, "HSE06": 0.08, "HISS": 0.0, "HSE06, relaxed": 0.02}]}, {"quantity": "the level (+1/−1) from the conduction edge with H⁻ alone at −1, in eV", "methods_and_checks": ["Plane-wave PAW DFT, in periodic amorphous cells of 52 to 72 metal atoms that a learned potential quenched and r²SCAN relaxed. r²SCAN found the structures, and the hybrids are single points there. DD-PBE0 has 1/ε∞ of exact exchange, and HISS is a double range-separated hybrid. \"HSE06, relaxed\" is no single point, but has each structure converged again in HSE06. At each charge DFT relaxed starting structures about the site, and for a full shell that stayed there a learned potential proposed more. The lowest form at the site was taken, which needn't be the lowest in the cell. Where hops were searched, it then settled, step by step, into any lower minimum that it reaches with its electrons kept, either over less than 0.2 eV or, if that minimum is no hop away, by a way no higher than its lowest hop. Values are for the settled form unless they say otherwise. No search was made for single electrons on one or two W ions, which r²SCAN may not hold. H was searched throughout one sphere, of radius 3.5 Å about an O, so its forms lie at different places. At +1 it's a hydroxyl. At −1 it was searched as H⁻ on metal, and separately as a hydroxyl beside two electrons that metals trap within 4.2 Å of the H, and a level takes the lower of those in each method unless it says otherwise. That second search mostly began by drawing two metals together as the O between them made way, or by making room for a lone pair on any Sn, Sb or Ge. It had no learned potential, hops or settling, so how fast its form arises is unknown, and charge 0 wasn't started from it. A formation energy has the Fermi level at the conduction edge, counts O from ½O₂ and H from ½H₂ at rest, and has Kumagai and Oba's correction for a charge's images. A level (q/q′) is the Fermi level at which those charges tie. Levels are counted from the same method's conduction edge in the perfect cell, with its atoms at rest, so a negative one is in the gap and a positive one in the band. A site that has no such form, as one that traps nothing, has no value. A random sample of defects was repeated, across some tens of amorphous oxides of In or Sn with various other cations. From each method's conduction edge, 136 levels lay on average 0.53 eV higher in r²SCAN than in the RPA with G₀W₀'s edge, and 0.38 higher in HSE06 (20 and 14% of G₀W₀'s gap). DD-PBE0's and HISS's differed from the RPA's by 2 and 4% of it (root mean squares), though their gaps are 19 and 23% wider. None of those was a one-electron level, or that of a hydroxyl's own search. Shallow forms may ionise in a larger cell. Nothing that this method gives for defects in this film has been checked against measurements. Against six measured amorphous oxides with Sn or Mg, HSE06's gaps were on average 31% too narrow, and HISS's and DD-PBE0's 12 and 15% off (root mean squares). What follows is of the same method in oxides of In, Ga and Zn alone. We found no measured thermodynamic level or formation energy of this defect in an amorphous film, so those and their trends with composition are unchecked. r²SCAN and HSE06 make H a shallow donor in crystalline ZnO, In₂O₃ and β-Ga₂O₃, as H or muonium is observed to be, while DD-PBE0 and HISS put its (+1/−1) level 0.3 eV under β-Ga₂O₃'s conduction edge. In dense amorphous InGaZnO₄ each method makes the lowest H⁺ stabler than the lowest H⁻ up to the conduction edge, in all eight cells, and in HSE06 no neutral atom was stable at any of 58 sites, as measured carriers and muons imply. A hydroxyl beside two trapped electrons, which was searched after that check, is stabler than the cell's lowest H⁺ at the edge in one of them in DD-PBE0 and HISS, and in none in r²SCAN or HSE06. With no bar set, H⁻'s filled level there (at the 50 or so sites where it stood out from the valence band) was on average 27% shallower in HSE06 than a measured state that grows with H but may be OH's, and 3 to 6% deeper in HISS and DD-PBE0. Five of hydrogen's harmonic wavenumbers in crystalline ZnO and In₂O₃ were 5.3% from measured ones in r²SCAN (root mean square, with the stretches' anharmonicity taken out), which just misses our bar of 5%. HSE06's gap of amorphous InGaZnO₄ is 21% under measured ones, and DD-PBE0's and HISS's are 8 to 9% over."], "members": [{"member": "cell 1, site 114", "r²SCAN": 0.56, "HSE06": 0.33, "DD-PBE0": -0.03, "HISS": -0.1, "HSE06, relaxed": 0.29}, {"member": "cell 1, site 85", "r²SCAN": 0.81, "HSE06": 0.68, "DD-PBE0": 0.32, "HISS": 0.34}, {"member": "cell 1, site 89", "r²SCAN": 1.02, "HSE06": 0.95, "DD-PBE0": 0.61, "HISS": 0.68, "HSE06, relaxed": 0.9}, {"member": "cell 2, site 117", "r²SCAN": 1.01, "HSE06": 0.85, "DD-PBE0": 0.49, "HISS": 0.49, "HSE06, relaxed": 0.8}, {"member": "cell 2, site 163", "r²SCAN": 0.79, "HSE06": 0.74, "DD-PBE0": 0.39, "HISS": 0.53, "HSE06, relaxed": 0.69}, {"member": "cell 2, site 68", "r²SCAN": 0.73, "HSE06": 0.59, "DD-PBE0": 0.23, "HISS": 0.28, "HSE06, relaxed": 0.54}, {"member": "cell 3, site 143", "r²SCAN": 0.77, "DD-PBE0": 0.28, "HISS": 0.31, "HSE06, relaxed": 0.59}, {"member": "cell 3, site 161", "r²SCAN": 0.68, "HSE06": 0.56, "DD-PBE0": 0.21, "HISS": 0.26, "HSE06, relaxed": 0.54}, {"member": "cell 3, site 64", "r²SCAN": 1.08, "HSE06": 0.94, "DD-PBE0": 0.59, "HISS": 0.62, "HSE06, relaxed": 0.89}, {"member": "cell 4, site 111", "r²SCAN": 1.03, "HSE06": 0.93, "DD-PBE0": 0.58, "HISS": 0.65, "HSE06, relaxed": 0.9}, {"member": "cell 4, site 127", "r²SCAN": 1.07, "HSE06": 0.93, "DD-PBE0": 0.57, "HISS": 0.58, "HSE06, relaxed": 0.88}, {"member": "cell 4, site 128", "r²SCAN": 0.88, "HSE06": 0.73, "DD-PBE0": 0.38, "HISS": 0.39}, {"member": "cell 5, site 138", "r²SCAN": 0.86, "HSE06": 0.68, "DD-PBE0": 0.32, "HISS": 0.32, "HSE06, relaxed": 0.64}, {"member": "cell 5, site 60", "r²SCAN": 1.04, "HSE06": 0.91, "DD-PBE0": 0.56, "HISS": 0.62, "HSE06, relaxed": 0.88}, {"member": "cell 5, site 77", "note": "Its defect led to a lower form of the cell.", "r²SCAN": 0.78, "HSE06": 0.65, "DD-PBE0": 0.3, "HISS": 0.32}, {"member": "cell 6, site 117", "r²SCAN": 0.66, "HSE06": 0.58, "DD-PBE0": 0.23, "HISS": 0.28, "HSE06, relaxed": 0.53}, {"member": "cell 6, site 156", "r²SCAN": 1.1, "HSE06": 1.09, "DD-PBE0": 0.75, "HISS": 0.91, "HSE06, relaxed": 1.05}, {"member": "cell 6, site 91", "r²SCAN": 0.92, "HSE06": 0.82, "DD-PBE0": 0.47, "HISS": 0.52, "HSE06, relaxed": 0.78}]}, {"quantity": "the formation energy at charge −1 with H⁻ alone, in eV", "methods_and_checks": ["Plane-wave PAW DFT, in periodic amorphous cells of 52 to 72 metal atoms that a learned potential quenched and r²SCAN relaxed. r²SCAN found the structures, and the hybrids are single points there. DD-PBE0 has 1/ε∞ of exact exchange, and HISS is a double range-separated hybrid. \"HSE06, relaxed\" is no single point, but has each structure converged again in HSE06. At each charge DFT relaxed starting structures about the site, and for a full shell that stayed there a learned potential proposed more. The lowest form at the site was taken, which needn't be the lowest in the cell. Where hops were searched, it then settled, step by step, into any lower minimum that it reaches with its electrons kept, either over less than 0.2 eV or, if that minimum is no hop away, by a way no higher than its lowest hop. Values are for the settled form unless they say otherwise. No search was made for single electrons on one or two W ions, which r²SCAN may not hold. H was searched throughout one sphere, of radius 3.5 Å about an O, so its forms lie at different places. At +1 it's a hydroxyl. At −1 it was searched as H⁻ on metal, and separately as a hydroxyl beside two electrons that metals trap within 4.2 Å of the H, and a level takes the lower of those in each method unless it says otherwise. That second search mostly began by drawing two metals together as the O between them made way, or by making room for a lone pair on any Sn, Sb or Ge. It had no learned potential, hops or settling, so how fast its form arises is unknown, and charge 0 wasn't started from it. A formation energy has the Fermi level at the conduction edge, counts O from ½O₂ and H from ½H₂ at rest, and has Kumagai and Oba's correction for a charge's images. A level (q/q′) is the Fermi level at which those charges tie. Levels are counted from the same method's conduction edge in the perfect cell, with its atoms at rest, so a negative one is in the gap and a positive one in the band. A site that has no such form, as one that traps nothing, has no value. A random sample of defects was repeated, across some tens of amorphous oxides of In or Sn with various other cations. From each method's conduction edge, 136 levels lay on average 0.53 eV higher in r²SCAN than in the RPA with G₀W₀'s edge, and 0.38 higher in HSE06 (20 and 14% of G₀W₀'s gap). DD-PBE0's and HISS's differed from the RPA's by 2 and 4% of it (root mean squares), though their gaps are 19 and 23% wider. None of those was a one-electron level, or that of a hydroxyl's own search. Shallow forms may ionise in a larger cell. Nothing that this method gives for defects in this film has been checked against measurements. Against six measured amorphous oxides with Sn or Mg, HSE06's gaps were on average 31% too narrow, and HISS's and DD-PBE0's 12 and 15% off (root mean squares). What follows is of the same method in oxides of In, Ga and Zn alone. We found no measured thermodynamic level or formation energy of this defect in an amorphous film, so those and their trends with composition are unchecked. r²SCAN and HSE06 make H a shallow donor in crystalline ZnO, In₂O₃ and β-Ga₂O₃, as H or muonium is observed to be, while DD-PBE0 and HISS put its (+1/−1) level 0.3 eV under β-Ga₂O₃'s conduction edge. In dense amorphous InGaZnO₄ each method makes the lowest H⁺ stabler than the lowest H⁻ up to the conduction edge, in all eight cells, and in HSE06 no neutral atom was stable at any of 58 sites, as measured carriers and muons imply. A hydroxyl beside two trapped electrons, which was searched after that check, is stabler than the cell's lowest H⁺ at the edge in one of them in DD-PBE0 and HISS, and in none in r²SCAN or HSE06. With no bar set, H⁻'s filled level there (at the 50 or so sites where it stood out from the valence band) was on average 27% shallower in HSE06 than a measured state that grows with H but may be OH's, and 3 to 6% deeper in HISS and DD-PBE0. Five of hydrogen's harmonic wavenumbers in crystalline ZnO and In₂O₃ were 5.3% from measured ones in r²SCAN (root mean square, with the stretches' anharmonicity taken out), which just misses our bar of 5%. HSE06's gap of amorphous InGaZnO₄ is 21% under measured ones, and DD-PBE0's and HISS's are 8 to 9% over."], "members": [{"member": "cell 1, site 114", "note": "Its own metals are In3.", "r²SCAN": 0.9, "HSE06": 0.71, "DD-PBE0": 0.35, "HISS": 0.28}, {"member": "cell 1, site 85", "note": "Its own metals are In2.", "r²SCAN": 0.66, "HSE06": 0.56, "DD-PBE0": 0.2, "HISS": 0.16, "HSE06, relaxed": 0.5}, {"member": "cell 1, site 89", "note": "Its own metals are In3.", "r²SCAN": 1.2, "HSE06": 1.21, "DD-PBE0": 0.86, "HISS": 0.96, "HSE06, relaxed": 1.15}, {"member": "cell 2, site 117", "note": "Its own metals are In3.", "r²SCAN": 1.1, "HSE06": 0.93, "DD-PBE0": 0.57, "HISS": 0.53, "HSE06, relaxed": 0.89}, {"member": "cell 2, site 163", "note": "Its own metals are In2.", "r²SCAN": 1.1, "HSE06": 0.98, "HISS": 0.72, "HSE06, relaxed": 0.93}, {"member": "cell 2, site 68", "note": "Its own metals are In2.", "r²SCAN": 0.97, "HSE06": 0.86, "DD-PBE0": 0.5, "HISS": 0.57, "HSE06, relaxed": 0.8}, {"member": "cell 3, site 143", "note": "Its own metals are In2.", "r²SCAN": 0.74, "HSE06": 0.62, "DD-PBE0": 0.26, "HSE06, relaxed": 0.58}, {"member": "cell 3, site 161", "note": "Its own metals are In2.", "r²SCAN": 0.7, "HSE06": 0.7, "DD-PBE0": 0.34, "HISS": 0.45, "HSE06, relaxed": 0.68}, {"member": "cell 3, site 64", "note": "Its own metals are InW.", "r²SCAN": 1.34, "HSE06": 1.28, "DD-PBE0": 0.92, "HISS": 0.94, "HSE06, relaxed": 1.23}, {"member": "cell 4, site 111", "note": "Its own metals are InW.", "r²SCAN": 1.65, "HSE06": 1.56, "DD-PBE0": 1.21, "HISS": 1.29, "HSE06, relaxed": 1.54}, {"member": "cell 4, site 127", "note": "Its own metals are In2.", "r²SCAN": 1.24, "HSE06": 1.1, "DD-PBE0": 0.74, "HISS": 0.75, "HSE06, relaxed": 1.06}, {"member": "cell 4, site 128", "note": "Its own metals are In2.", "r²SCAN": 0.95, "HSE06": 0.74, "DD-PBE0": 0.37, "HISS": 0.27}, {"member": "cell 5, site 138", "note": "Its own metals are In.", "r²SCAN": 0.89, "DD-PBE0": 0.3, "HISS": 0.23}, {"member": "cell 5, site 60", "note": "Its own metals are In.", "r²SCAN": 1.25, "HSE06": 1.1, "DD-PBE0": 0.74, "HISS": 0.79, "HSE06, relaxed": 1.07}, {"member": "cell 5, site 77", "note": "Its own metals are In2. Its defect led to a lower form of the cell.", "r²SCAN": 0.92, "HSE06": 0.79, "DD-PBE0": 0.44, "HISS": 0.44, "HSE06, relaxed": 0.78}, {"member": "cell 6, site 117", "note": "Its own metals are In2.", "r²SCAN": 0.6, "HSE06": 0.53, "DD-PBE0": 0.18, "HISS": 0.17, "HSE06, relaxed": 0.48}, {"member": "cell 6, site 156", "note": "Its own metals are In2.", "r²SCAN": 1.09, "HSE06": 1.14, "DD-PBE0": 0.79, "HISS": 0.97, "HSE06, relaxed": 1.1}, {"member": "cell 6, site 91", "note": "Its own metals are In2.", "r²SCAN": 1.05, "HSE06": 1.07, "DD-PBE0": 0.72, "HISS": 0.8, "HSE06, relaxed": 1.03}]}, {"quantity": "the energy at charge −1 of the hydroxyl beside trapped electrons, over H⁻'s, in eV", "methods_and_checks": ["Plane-wave PAW DFT, in periodic amorphous cells of 52 to 72 metal atoms that a learned potential quenched and r²SCAN relaxed. r²SCAN found the structures, and the hybrids are single points there. DD-PBE0 has 1/ε∞ of exact exchange, and HISS is a double range-separated hybrid. \"HSE06, relaxed\" is no single point, but has each structure converged again in HSE06. At each charge DFT relaxed starting structures about the site, and for a full shell that stayed there a learned potential proposed more. The lowest form at the site was taken, which needn't be the lowest in the cell. Where hops were searched, it then settled, step by step, into any lower minimum that it reaches with its electrons kept, either over less than 0.2 eV or, if that minimum is no hop away, by a way no higher than its lowest hop. Values are for the settled form unless they say otherwise. No search was made for single electrons on one or two W ions, which r²SCAN may not hold. H was searched throughout one sphere, of radius 3.5 Å about an O, so its forms lie at different places. At +1 it's a hydroxyl. At −1 it was searched as H⁻ on metal, and separately as a hydroxyl beside two electrons that metals trap within 4.2 Å of the H, and a level takes the lower of those in each method unless it says otherwise. That second search mostly began by drawing two metals together as the O between them made way, or by making room for a lone pair on any Sn, Sb or Ge. It had no learned potential, hops or settling, so how fast its form arises is unknown, and charge 0 wasn't started from it. A formation energy has the Fermi level at the conduction edge, counts O from ½O₂ and H from ½H₂ at rest, and has Kumagai and Oba's correction for a charge's images. A level (q/q′) is the Fermi level at which those charges tie. Levels are counted from the same method's conduction edge in the perfect cell, with its atoms at rest, so a negative one is in the gap and a positive one in the band. A site that has no such form, as one that traps nothing, has no value. A random sample of defects was repeated, across some tens of amorphous oxides of In or Sn with various other cations. From each method's conduction edge, 136 levels lay on average 0.53 eV higher in r²SCAN than in the RPA with G₀W₀'s edge, and 0.38 higher in HSE06 (20 and 14% of G₀W₀'s gap). DD-PBE0's and HISS's differed from the RPA's by 2 and 4% of it (root mean squares), though their gaps are 19 and 23% wider. None of those was a one-electron level, or that of a hydroxyl's own search. Shallow forms may ionise in a larger cell. Nothing that this method gives for defects in this film has been checked against measurements. Against six measured amorphous oxides with Sn or Mg, HSE06's gaps were on average 31% too narrow, and HISS's and DD-PBE0's 12 and 15% off (root mean squares). What follows is of the same method in oxides of In, Ga and Zn alone. We found no measured thermodynamic level or formation energy of this defect in an amorphous film, so those and their trends with composition are unchecked. r²SCAN and HSE06 make H a shallow donor in crystalline ZnO, In₂O₃ and β-Ga₂O₃, as H or muonium is observed to be, while DD-PBE0 and HISS put its (+1/−1) level 0.3 eV under β-Ga₂O₃'s conduction edge. In dense amorphous InGaZnO₄ each method makes the lowest H⁺ stabler than the lowest H⁻ up to the conduction edge, in all eight cells, and in HSE06 no neutral atom was stable at any of 58 sites, as measured carriers and muons imply. A hydroxyl beside two trapped electrons, which was searched after that check, is stabler than the cell's lowest H⁺ at the edge in one of them in DD-PBE0 and HISS, and in none in r²SCAN or HSE06. With no bar set, H⁻'s filled level there (at the 50 or so sites where it stood out from the valence band) was on average 27% shallower in HSE06 than a measured state that grows with H but may be OH's, and 3 to 6% deeper in HISS and DD-PBE0. Five of hydrogen's harmonic wavenumbers in crystalline ZnO and In₂O₃ were 5.3% from measured ones in r²SCAN (root mean square, with the stretches' anharmonicity taken out), which just misses our bar of 5%. HSE06's gap of amorphous InGaZnO₄ is 21% under measured ones, and DD-PBE0's and HISS's are 8 to 9% over."], "members": [{"member": "cell 1, site 114", "r²SCAN": -0.32, "DD-PBE0": -0.23, "HISS": 0.05, "HSE06, relaxed": -0.26}, {"member": "cell 1, site 85", "r²SCAN": -0.62, "HSE06": -0.81, "DD-PBE0": -0.79, "HISS": -0.79}, {"member": "cell 1, site 89", "r²SCAN": -1.43, "HSE06": -1.64, "DD-PBE0": -1.63, "HISS": -1.66, "HSE06, relaxed": -1.62}, {"member": "cell 2, site 117", "r²SCAN": -0.86, "HSE06": -0.76, "DD-PBE0": -0.74, "HISS": -0.46, "HSE06, relaxed": -0.83}, {"member": "cell 2, site 163", "r²SCAN": -0.64, "HSE06": -0.91, "DD-PBE0": -0.92, "HISS": -1.12, "HSE06, relaxed": -0.88}, {"member": "cell 2, site 68", "r²SCAN": -0.61, "HSE06": -0.69, "HISS": -0.59}, {"member": "cell 3, site 143", "r²SCAN": -0.45, "HSE06": -0.58, "DD-PBE0": -0.56, "HISS": -0.43, "HSE06, relaxed": -0.57}, {"member": "cell 3, site 161", "r²SCAN": -1.15, "HSE06": -1.3, "DD-PBE0": -1.29, "HISS": -1.29, "HSE06, relaxed": -1.3}, {"member": "cell 3, site 64", "r²SCAN": -1.07, "HSE06": -1.06, "DD-PBE0": -1.06, "HISS": -0.79, "HSE06, relaxed": -1.01}, {"member": "cell 4, site 111", "r²SCAN": -1.29, "HSE06": -1.41, "DD-PBE0": -1.41, "HISS": -1.4, "HSE06, relaxed": -1.42}, {"member": "cell 4, site 127", "r²SCAN": -1.09, "HSE06": -1.25, "DD-PBE0": -1.24, "HISS": -1.2, "HSE06, relaxed": -1.25}, {"member": "cell 4, site 128", "r²SCAN": -0.75, "HSE06": -0.85, "DD-PBE0": -0.82, "HISS": -0.68}, {"member": "cell 5, site 138", "r²SCAN": -0.46, "HSE06": -0.37, "DD-PBE0": -0.35, "HISS": -0.08, "HSE06, relaxed": -0.39}, {"member": "cell 5, site 60", "r²SCAN": -0.7, "HSE06": -0.62, "DD-PBE0": -0.61, "HISS": -0.43}, {"member": "cell 5, site 77", "note": "Its defect led to a lower form of the cell.", "r²SCAN": -0.36, "HSE06": -0.46, "DD-PBE0": -0.45, "HISS": -0.31, "HSE06, relaxed": -0.47}, {"member": "cell 6, site 117", "r²SCAN": -0.19, "HSE06": -0.19, "DD-PBE0": -0.17, "HISS": 0.02, "HSE06, relaxed": -0.18}, {"member": "cell 6, site 156", "r²SCAN": -0.99, "HSE06": -1.03, "DD-PBE0": -1.03, "HISS": -0.94, "HSE06, relaxed": -1.03}, {"member": "cell 6, site 91", "note": "Its trapped form is shallow in r²SCAN.", "r²SCAN": -0.86, "HSE06": -0.99, "DD-PBE0": -0.97, "HISS": -0.8, "HSE06, relaxed": -1.01}]}, {"quantity": "the barrier of the lowest hop found at charge +1 (the proton moves to another O), in eV", "methods_and_checks": ["Plane-wave PAW DFT, in periodic amorphous cells of 52 to 72 metal atoms that a learned potential quenched and r²SCAN relaxed. r²SCAN found the structures, and the hybrids are single points there. DD-PBE0 has 1/ε∞ of exact exchange, and HISS is a double range-separated hybrid. \"HSE06, relaxed\" is no single point, but has each structure converged again in HSE06. At each charge DFT relaxed starting structures about the site, and for a full shell that stayed there a learned potential proposed more. The lowest form at the site was taken, which needn't be the lowest in the cell. Where hops were searched, it then settled, step by step, into any lower minimum that it reaches with its electrons kept, either over less than 0.2 eV or, if that minimum is no hop away, by a way no higher than its lowest hop. Values are for the settled form unless they say otherwise. No search was made for single electrons on one or two W ions, which r²SCAN may not hold. H was searched throughout one sphere, of radius 3.5 Å about an O, so its forms lie at different places. At +1 it's a hydroxyl. At −1 it was searched as H⁻ on metal, and separately as a hydroxyl beside two electrons that metals trap within 4.2 Å of the H, and a level takes the lower of those in each method unless it says otherwise. That second search mostly began by drawing two metals together as the O between them made way, or by making room for a lone pair on any Sn, Sb or Ge. It had no learned potential, hops or settling, so how fast its form arises is unknown, and charge 0 wasn't started from it. A hop moves an O or H by over 1.5 Å to another site, or changes what an H is bonded to. It keeps any trapped electrons at every minimum and saddle on its way, and in r²SCAN has a barrier back of at least 0.15 eV. Its barrier is r²SCAN's highest saddle over the start, with no zero-point energy or correction for images. Where it has several, those within 0.1 eV of that one were tested too, and some lower ones, as where its prefactor is large. Its rate adds the waiting time over any of them that lengthens the wait by a quarter or more in some method. An untested one may still be the slowest. A rate is along that one way, and counts no time in any minimum but the start. A hop's end may fall further. A single hop may be undone, so these aren't the activation energies of diffusion. A hop is a site's lowest of its sort in r²SCAN, even where the defect would sooner ionise. A site has no value where none of that sort was converged, and may have none where its search suggests a lower one, so those that have one needn't be typical. Nor has it one in a method in which the hop is shallow, with a filled level at its start or a counted saddle over the conduction edge or within 0.3 eV of it. A random sample of defects was repeated, across some tens of amorphous oxides of In or Sn with various other cations. Against the RPA at the same structures, 227 barriers differed by 14% of their mean in r²SCAN, 8% in HSE06, 7% in DD-PBE0 and 18% in HISS (root mean squares). On average r²SCAN's were 7% lower, and HISS's 7% higher. The following tests are of the same methods in amorphous In–Ga–Zn oxides, and not in this film. Converged again in cells eight times as large, in r²SCAN at the lower cutoff, 61 barriers moved by 0.10 eV (root mean square; 12% of their mean), and most where the defect rearranges the film widely. Nine more had saddles whose filled level lay over r²SCAN's conduction edge or within 0.3 eV of it, and at least four of those ionised. Even with their electrons kept at the defect, the nine fell by 25% on average (17% in HSE06 at those structures), and two by over 75%. Nothing that this method gives for defects in this film has been checked against measurements. Against six measured amorphous oxides with Sn or Mg, HSE06's gaps were on average 31% too narrow, and HISS's and DD-PBE0's 12 and 15% off (root mean squares). What follows is of the same method in oxides of In, Ga and Zn alone. We found no measurement of single hops in a film, or of H⁻'s, so only H⁺'s long-range diffusion was tested. For H⁺ in crystalline In₂O₃, HSE06's diffusivity at 450 °C was 6 times the measured one, within our bar of 30 times, but its activation energy was 44% (0.21 eV) too high, which misses our bar of 25%. In amorphous InGaZnO₄, HSE06's diffusivity (a geometric mean of eight cells) was off from four measured ones by a factor of 12 (from the logarithms' root mean square), within the bar of 30, being about 12 times too low at 100 °C and 19 times too high at 400. Its activation energy was 54% (0.44 eV) over the slope through those four, which misses the bar of 25%, and the other methods' were 46 to 68% over. The search was widened after the first comparison, in which HSE06 had a factor of 14 and 61%. The four are from one study, by way of a later paper's figure, of films rich in H whose ratio we took to be 1:1:1, and don't lie on one line: deuterium's slope up to 200 °C is 0.89 eV, and H's from 300 °C is 1.29. In crystalline ZnO, where we set no bar as measured slopes disagree, HSE06's diffusivity at 300 °C was about 85 times two measured ones, which traps may lower. Models of films' anneals and transistors' drift that were built on like calculations have missed their tests against measurements."], "members": [{"member": "cell 1, site 114", "note": "Its own metals are In3.", "r²SCAN": 0.53, "HSE06": 0.41, "DD-PBE0": 0.42, "HISS": 0.39, "HSE06, relaxed": 0.41}, {"member": "cell 1, site 85", "note": "Its own metals are In3.", "r²SCAN": 0.65, "HSE06": 0.65, "DD-PBE0": 0.65, "HSE06, relaxed": 0.65}, {"member": "cell 1, site 89", "note": "Its own metals are In3.", "r²SCAN": 0.56, "HSE06": 0.59, "DD-PBE0": 0.6, "HISS": 0.66, "HSE06, relaxed": 0.58}, {"member": "cell 2, site 117", "note": "Its own metals are In3.", "r²SCAN": 1.22, "HSE06": 1.2, "DD-PBE0": 1.2, "HISS": 1.19, "HSE06, relaxed": 1.18}, {"member": "cell 2, site 163", "note": "Its own metals are In2.", "r²SCAN": 0.45, "HSE06": 0.58, "DD-PBE0": 0.59, "HISS": 0.78, "HSE06, relaxed": 0.54}, {"member": "cell 2, site 68", "note": "Its own metals are In3.", "r²SCAN": 0.86, "HSE06": 0.77, "DD-PBE0": 0.77, "HSE06, relaxed": 0.78}, {"member": "cell 3, site 143", "note": "Its own metals are In3.", "r²SCAN": 1.11, "HSE06": 1.21, "DD-PBE0": 1.22, "HISS": 1.37, "HSE06, relaxed": 1.2}, {"member": "cell 3, site 161", "note": "Its own metals are In3.", "r²SCAN": 0.87, "HSE06": 0.87, "DD-PBE0": 0.88, "HISS": 0.93, "HSE06, relaxed": 0.88}, {"member": "cell 3, site 64", "note": "Its own metals are In2W.", "r²SCAN": 0.5, "HSE06": 0.54, "DD-PBE0": 0.55, "HISS": 0.59, "HSE06, relaxed": 0.54}, {"member": "cell 4, site 111", "note": "Its own metals are In2W.", "r²SCAN": 0.21, "HSE06": 0.19, "DD-PBE0": 0.2, "HISS": 0.21, "HSE06, relaxed": 0.19}, {"member": "cell 4, site 127", "note": "Its own metals are In2W.", "r²SCAN": 0.96, "HSE06": 0.97, "DD-PBE0": 0.97, "HISS": 0.98, "HSE06, relaxed": 0.98}, {"member": "cell 4, site 128", "note": "Its own metals are In2.", "r²SCAN": 0.7, "HSE06": 0.81, "DD-PBE0": 0.83, "HISS": 1.01, "HSE06, relaxed": 0.79}, {"member": "cell 5, site 138", "note": "Its own metals are In3.", "r²SCAN": 1.22, "HSE06": 1.17, "DD-PBE0": 1.18, "HISS": 1.23, "HSE06, relaxed": 1.15}, {"member": "cell 5, site 60", "note": "Its own metals are In3.", "r²SCAN": 0.59, "HSE06": 0.56, "DD-PBE0": 0.56, "HISS": 0.52, "HSE06, relaxed": 0.57}, {"member": "cell 5, site 77", "note": "Its own metals are In2W. Its defect led to a lower form of the cell.", "r²SCAN": 0.28, "HSE06": 0.3, "DD-PBE0": 0.31, "HISS": 0.38, "HSE06, relaxed": 0.31}, {"member": "cell 6, site 156", "note": "Its own metals are In3.", "r²SCAN": 1.07, "HSE06": 1.19, "DD-PBE0": 1.2, "HISS": 1.38, "HSE06, relaxed": 1.18}, {"member": "cell 6, site 91", "note": "Its own metals are In3.", "r²SCAN": 0.69, "DD-PBE0": 0.68, "HISS": 0.74}]}, {"quantity": "the barrier of the lowest hop found at charge −1 (H moves among the metals), in eV", "methods_and_checks": ["Plane-wave PAW DFT, in periodic amorphous cells of 52 to 72 metal atoms that a learned potential quenched and r²SCAN relaxed. r²SCAN found the structures, and the hybrids are single points there. DD-PBE0 has 1/ε∞ of exact exchange, and HISS is a double range-separated hybrid. \"HSE06, relaxed\" is no single point, but has each structure converged again in HSE06. At each charge DFT relaxed starting structures about the site, and for a full shell that stayed there a learned potential proposed more. The lowest form at the site was taken, which needn't be the lowest in the cell. Where hops were searched, it then settled, step by step, into any lower minimum that it reaches with its electrons kept, either over less than 0.2 eV or, if that minimum is no hop away, by a way no higher than its lowest hop. Values are for the settled form unless they say otherwise. No search was made for single electrons on one or two W ions, which r²SCAN may not hold. H was searched throughout one sphere, of radius 3.5 Å about an O, so its forms lie at different places. At +1 it's a hydroxyl. At −1 it was searched as H⁻ on metal, and separately as a hydroxyl beside two electrons that metals trap within 4.2 Å of the H, and a level takes the lower of those in each method unless it says otherwise. That second search mostly began by drawing two metals together as the O between them made way, or by making room for a lone pair on any Sn, Sb or Ge. It had no learned potential, hops or settling, so how fast its form arises is unknown, and charge 0 wasn't started from it. A hop moves an O or H by over 1.5 Å to another site, or changes what an H is bonded to. It keeps any trapped electrons at every minimum and saddle on its way, and in r²SCAN has a barrier back of at least 0.15 eV. Its barrier is r²SCAN's highest saddle over the start, with no zero-point energy or correction for images. Where it has several, those within 0.1 eV of that one were tested too, and some lower ones, as where its prefactor is large. Its rate adds the waiting time over any of them that lengthens the wait by a quarter or more in some method. An untested one may still be the slowest. A rate is along that one way, and counts no time in any minimum but the start. A hop's end may fall further. A single hop may be undone, so these aren't the activation energies of diffusion. A hop is a site's lowest of its sort in r²SCAN, even where the defect would sooner ionise. A site has no value where none of that sort was converged, and may have none where its search suggests a lower one, so those that have one needn't be typical. Nor has it one in a method in which the hop is shallow, with a filled level at its start or a counted saddle over the conduction edge or within 0.3 eV of it. A random sample of defects was repeated, across some tens of amorphous oxides of In or Sn with various other cations. Against the RPA at the same structures, 227 barriers differed by 14% of their mean in r²SCAN, 8% in HSE06, 7% in DD-PBE0 and 18% in HISS (root mean squares). On average r²SCAN's were 7% lower, and HISS's 7% higher. The following tests are of the same methods in amorphous In–Ga–Zn oxides, and not in this film. Converged again in cells eight times as large, in r²SCAN at the lower cutoff, 61 barriers moved by 0.10 eV (root mean square; 12% of their mean), and most where the defect rearranges the film widely. Nine more had saddles whose filled level lay over r²SCAN's conduction edge or within 0.3 eV of it, and at least four of those ionised. Even with their electrons kept at the defect, the nine fell by 25% on average (17% in HSE06 at those structures), and two by over 75%. Nothing that this method gives for defects in this film has been checked against measurements. Against six measured amorphous oxides with Sn or Mg, HSE06's gaps were on average 31% too narrow, and HISS's and DD-PBE0's 12 and 15% off (root mean squares). What follows is of the same method in oxides of In, Ga and Zn alone. We found no measurement of single hops in a film, or of H⁻'s, so only H⁺'s long-range diffusion was tested. For H⁺ in crystalline In₂O₃, HSE06's diffusivity at 450 °C was 6 times the measured one, within our bar of 30 times, but its activation energy was 44% (0.21 eV) too high, which misses our bar of 25%. In amorphous InGaZnO₄, HSE06's diffusivity (a geometric mean of eight cells) was off from four measured ones by a factor of 12 (from the logarithms' root mean square), within the bar of 30, being about 12 times too low at 100 °C and 19 times too high at 400. Its activation energy was 54% (0.44 eV) over the slope through those four, which misses the bar of 25%, and the other methods' were 46 to 68% over. The search was widened after the first comparison, in which HSE06 had a factor of 14 and 61%. The four are from one study, by way of a later paper's figure, of films rich in H whose ratio we took to be 1:1:1, and don't lie on one line: deuterium's slope up to 200 °C is 0.89 eV, and H's from 300 °C is 1.29. In crystalline ZnO, where we set no bar as measured slopes disagree, HSE06's diffusivity at 300 °C was about 85 times two measured ones, which traps may lower. Models of films' anneals and transistors' drift that were built on like calculations have missed their tests against measurements."], "members": [{"member": "cell 1, site 114", "note": "Its own metals are In3.", "r²SCAN": 0.64, "HSE06": 0.76, "DD-PBE0": 0.77, "HISS": 0.87, "HSE06, relaxed": 0.78}, {"member": "cell 1, site 85", "note": "Its own metals are In2.", "r²SCAN": 1.02, "HSE06": 1.02, "DD-PBE0": 1.03, "HISS": 1.12}, {"member": "cell 1, site 89", "note": "Its own metals are In3.", "r²SCAN": 0.87, "HSE06": 0.75, "DD-PBE0": 0.74, "HISS": 0.61, "HSE06, relaxed": 0.77}, {"member": "cell 2, site 117", "note": "Its own metals are In3.", "r²SCAN": 0.46, "HSE06": 0.53, "DD-PBE0": 0.54, "HSE06, relaxed": 0.53}, {"member": "cell 2, site 68", "note": "Its own metals are In2.", "r²SCAN": 0.56, "HSE06": 0.56, "DD-PBE0": 0.57, "HISS": 0.6, "HSE06, relaxed": 0.6}, {"member": "cell 3, site 143", "note": "Its own metals are In2.", "r²SCAN": 0.85, "HSE06": 0.82, "DD-PBE0": 0.82, "HISS": 0.83, "HSE06, relaxed": 0.86}, {"member": "cell 3, site 161", "note": "Its own metals are In2.", "r²SCAN": 0.75, "HSE06": 0.7, "DD-PBE0": 0.7, "HISS": 0.72}, {"member": "cell 3, site 64", "note": "Its own metals are InW.", "r²SCAN": 0.71, "HSE06": 0.65, "DD-PBE0": 0.65, "HSE06, relaxed": 0.66}, {"member": "cell 4, site 111", "note": "Its own metals are InW.", "r²SCAN": 0.51, "HSE06": 0.54, "DD-PBE0": 0.55, "HISS": 0.59, "HSE06, relaxed": 0.54}, {"member": "cell 4, site 127", "note": "Its own metals are In2. In r²SCAN it would probably ionise first.", "r²SCAN": 0.54, "HSE06": 0.51, "DD-PBE0": 0.51, "HISS": 0.53, "HSE06, relaxed": 0.51}, {"member": "cell 4, site 128", "note": "Its own metals are In2.", "r²SCAN": 0.55, "HSE06": 0.65, "DD-PBE0": 0.65, "HISS": 0.79}, {"member": "cell 5, site 138", "note": "Its own metals are In.", "r²SCAN": 0.37, "HSE06": 0.4, "DD-PBE0": 0.4, "HISS": 0.48, "HSE06, relaxed": 0.4}, {"member": "cell 5, site 60", "note": "Its own metals are In. In r²SCAN it would probably ionise first.", "r²SCAN": 0.93, "HSE06": 0.99, "DD-PBE0": 0.99, "HISS": 1.04, "HSE06, relaxed": 0.98}, {"member": "cell 5, site 77", "note": "Its own metals are In2. Its defect led to a lower form of the cell.", "r²SCAN": 0.97, "HSE06": 1.08, "DD-PBE0": 1.08, "HISS": 1.24, "HSE06, relaxed": 1.06}, {"member": "cell 6, site 117", "note": "Its own metals are In2.", "r²SCAN": 0.22, "HISS": 0.3}, {"member": "cell 6, site 156", "note": "Its own metals are In2.", "r²SCAN": 0.47, "HSE06": 0.42, "DD-PBE0": 0.42, "HISS": 0.41, "HSE06, relaxed": 0.41}, {"member": "cell 6, site 91", "note": "Its own metals are In2.", "r²SCAN": 1.01, "HSE06": 0.83, "DD-PBE0": 0.82, "HISS": 0.8, "HSE06, relaxed": 0.83}]}, {"quantity": "the barrier of the lowest hop found at charge −1 (from H on metal to a hydroxyl), in eV", "methods_and_checks": ["Plane-wave PAW DFT, in periodic amorphous cells of 52 to 72 metal atoms that a learned potential quenched and r²SCAN relaxed. r²SCAN found the structures, and the hybrids are single points there. DD-PBE0 has 1/ε∞ of exact exchange, and HISS is a double range-separated hybrid. \"HSE06, relaxed\" is no single point, but has each structure converged again in HSE06. At each charge DFT relaxed starting structures about the site, and for a full shell that stayed there a learned potential proposed more. The lowest form at the site was taken, which needn't be the lowest in the cell. Where hops were searched, it then settled, step by step, into any lower minimum that it reaches with its electrons kept, either over less than 0.2 eV or, if that minimum is no hop away, by a way no higher than its lowest hop. Values are for the settled form unless they say otherwise. No search was made for single electrons on one or two W ions, which r²SCAN may not hold. H was searched throughout one sphere, of radius 3.5 Å about an O, so its forms lie at different places. At +1 it's a hydroxyl. At −1 it was searched as H⁻ on metal, and separately as a hydroxyl beside two electrons that metals trap within 4.2 Å of the H, and a level takes the lower of those in each method unless it says otherwise. That second search mostly began by drawing two metals together as the O between them made way, or by making room for a lone pair on any Sn, Sb or Ge. It had no learned potential, hops or settling, so how fast its form arises is unknown, and charge 0 wasn't started from it. A hop moves an O or H by over 1.5 Å to another site, or changes what an H is bonded to. It keeps any trapped electrons at every minimum and saddle on its way, and in r²SCAN has a barrier back of at least 0.15 eV. Its barrier is r²SCAN's highest saddle over the start, with no zero-point energy or correction for images. Where it has several, those within 0.1 eV of that one were tested too, and some lower ones, as where its prefactor is large. Its rate adds the waiting time over any of them that lengthens the wait by a quarter or more in some method. An untested one may still be the slowest. A rate is along that one way, and counts no time in any minimum but the start. A hop's end may fall further. A single hop may be undone, so these aren't the activation energies of diffusion. A hop is a site's lowest of its sort in r²SCAN, even where the defect would sooner ionise. A site has no value where none of that sort was converged, and may have none where its search suggests a lower one, so those that have one needn't be typical. Nor has it one in a method in which the hop is shallow, with a filled level at its start or a counted saddle over the conduction edge or within 0.3 eV of it. A random sample of defects was repeated, across some tens of amorphous oxides of In or Sn with various other cations. Against the RPA at the same structures, 227 barriers differed by 14% of their mean in r²SCAN, 8% in HSE06, 7% in DD-PBE0 and 18% in HISS (root mean squares). On average r²SCAN's were 7% lower, and HISS's 7% higher. The following tests are of the same methods in amorphous In–Ga–Zn oxides, and not in this film. Converged again in cells eight times as large, in r²SCAN at the lower cutoff, 61 barriers moved by 0.10 eV (root mean square; 12% of their mean), and most where the defect rearranges the film widely. Nine more had saddles whose filled level lay over r²SCAN's conduction edge or within 0.3 eV of it, and at least four of those ionised. Even with their electrons kept at the defect, the nine fell by 25% on average (17% in HSE06 at those structures), and two by over 75%. Nothing that this method gives for defects in this film has been checked against measurements. Against six measured amorphous oxides with Sn or Mg, HSE06's gaps were on average 31% too narrow, and HISS's and DD-PBE0's 12 and 15% off (root mean squares). What follows is of the same method in oxides of In, Ga and Zn alone. We found no measurement of single hops in a film, or of H⁻'s, so only H⁺'s long-range diffusion was tested. For H⁺ in crystalline In₂O₃, HSE06's diffusivity at 450 °C was 6 times the measured one, within our bar of 30 times, but its activation energy was 44% (0.21 eV) too high, which misses our bar of 25%. In amorphous InGaZnO₄, HSE06's diffusivity (a geometric mean of eight cells) was off from four measured ones by a factor of 12 (from the logarithms' root mean square), within the bar of 30, being about 12 times too low at 100 °C and 19 times too high at 400. Its activation energy was 54% (0.44 eV) over the slope through those four, which misses the bar of 25%, and the other methods' were 46 to 68% over. The search was widened after the first comparison, in which HSE06 had a factor of 14 and 61%. The four are from one study, by way of a later paper's figure, of films rich in H whose ratio we took to be 1:1:1, and don't lie on one line: deuterium's slope up to 200 °C is 0.89 eV, and H's from 300 °C is 1.29. In crystalline ZnO, where we set no bar as measured slopes disagree, HSE06's diffusivity at 300 °C was about 85 times two measured ones, which traps may lower. Models of films' anneals and transistors' drift that were built on like calculations have missed their tests against measurements."], "members": [{"member": "cell 1, site 85", "note": "Its own metals are In2.", "r²SCAN": 1.11, "HSE06": 1.12, "DD-PBE0": 1.16, "HISS": 1.39, "HSE06, relaxed": 1.13}, {"member": "cell 1, site 89", "note": "Its own metals are In3.", "r²SCAN": 0.86, "HSE06": 0.82, "DD-PBE0": 0.84, "HISS": 0.95, "HSE06, relaxed": 0.82}, {"member": "cell 2, site 117", "note": "Its own metals are In3.", "HSE06": 1.29, "DD-PBE0": 1.33, "HISS": 1.52, "HSE06, relaxed": 1.28}, {"member": "cell 2, site 68", "note": "Its own metals are In2.", "r²SCAN": 1.18, "HSE06": 1.16, "DD-PBE0": 1.19, "HISS": 1.38, "HSE06, relaxed": 1.15}, {"member": "cell 3, site 161", "note": "Its own metals are In2.", "r²SCAN": 0.74, "HSE06": 0.69, "DD-PBE0": 0.71, "HISS": 0.75, "HSE06, relaxed": 0.7}, {"member": "cell 4, site 127", "note": "Its own metals are In2. In r²SCAN it would probably ionise first.", "r²SCAN": 1.37, "HSE06": 1.31, "DD-PBE0": 1.33, "HISS": 1.4, "HSE06, relaxed": 1.29}, {"member": "cell 4, site 128", "note": "Its own metals are In2.", "r²SCAN": 0.88, "HSE06": 1.02, "DD-PBE0": 1.04, "HISS": 1.29}, {"member": "cell 5, site 138", "note": "Its own metals are In.", "r²SCAN": 0.32, "HSE06": 0.39, "DD-PBE0": 0.41, "HISS": 0.55, "HSE06, relaxed": 0.41}, {"member": "cell 5, site 77", "note": "Its own metals are In2. Its defect led to a lower form of the cell.", "r²SCAN": 1.37, "HSE06": 1.46, "DD-PBE0": 1.48, "HISS": 1.73, "HSE06, relaxed": 1.46}, {"member": "cell 6, site 117", "note": "Its own metals are In2.", "r²SCAN": 1.3, "HSE06": 1.4, "DD-PBE0": 1.42, "HISS": 1.64, "HSE06, relaxed": 1.4}, {"member": "cell 6, site 156", "note": "Its own metals are In2.", "r²SCAN": 1.28, "HSE06": 1.33, "DD-PBE0": 1.35, "HISS": 1.57, "HSE06, relaxed": 1.32}, {"member": "cell 6, site 91", "note": "Its own metals are In2.", "r²SCAN": 0.5, "HSE06": 0.34, "DD-PBE0": 0.34, "HISS": 0.37, "HSE06, relaxed": 0.32}], "agreement": {"margin": 0.05, "all methods": {"on_each_member's_sign": {"agree": 12, "disagree": 0}, "on_each_pair's_order": {"agree": 55, "disagree": 3, "too_close_to_tell": 8}}, "DD-PBE0 against HSE06": {"on_each_member's_sign": {"agree": 12, "disagree": 0}, "on_each_pair's_order": {"agree": 61, "disagree": 0, "too_close_to_tell": 5}, "mean_difference": 0.0225, "mean_absolute_difference_as_percent_of_the_mean_size": 2.2, "mean_absolute_difference_in_changes_between_members_as_percent_of_their_mean_size": 2.4}, "HISS against HSE06": {"on_each_member's_sign": {"agree": 12, "disagree": 0}, "on_each_pair's_order": {"agree": 59, "disagree": 0, "too_close_to_tell": 7}, "mean_difference": 0.184, "mean_absolute_difference_as_percent_of_the_mean_size": 17.9, "mean_absolute_difference_in_changes_between_members_as_percent_of_their_mean_size": 22.6}, "r²SCAN against HSE06": {"on_each_member's_sign": {"agree": 11, "disagree": 0}, "on_each_pair's_order": {"agree": 48, "disagree": 1, "too_close_to_tell": 6}, "mean_difference": -0.0118, "mean_absolute_difference_as_percent_of_the_mean_size": 7.2, "mean_absolute_difference_in_changes_between_members_as_percent_of_their_mean_size": 22.5}, "HSE06, relaxed against HSE06": {"on_each_member's_sign": {"agree": 11, "disagree": 0}, "on_each_pair's_order": {"agree": 50, "disagree": 0, "too_close_to_tell": 5}, "mean_difference": -0.00273, "mean_absolute_difference_as_percent_of_the_mean_size": 1.0, "mean_absolute_difference_in_changes_between_members_as_percent_of_their_mean_size": 3.2}}}]}